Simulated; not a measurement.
{"formula": "Ba2MnSe3", "space_group": "Pnma", "property": "band gap", "method": {"name": "HSE06, without phonons or spin–orbit coupling", "program": "dft", "known_error": "In our tests on eight chalcogenides of divalent manganese, HSE06 missed the measured gap by 0.3 eV on average, and was about 1 eV too narrow in the one oxide."}, "notes": ["Whether the gap is direct is judged in the zone of the magnetic cell, which is twice as large as the crystal's primitive cell and folds its bands.", "Excitations within a partly filled d shell can absorb light far below this gap.", "The remaining notes are on the crystal's structure and ground state.", "r²SCAN+rVV10 can choose the wrong magnetic order, or give one to a crystal that really has none."], "values": {"band_gap_eV": 2.53, "gap_type": "direct", "least_direct_gap_eV": 2.53}, "structure": {"cell": {"a": 9.117, "b": 4.46, "c": 17.721}, "sites": [["Ba", "4c", 0.0813, 0.25, 0.2129], ["Ba", "4c", 0.2436, 0.25, 0.9568], ["Mn", "4c", 0.1278, 0.25, 0.6336], ["Se", "4c", -0.0016, 0.25, 0.3996], ["Se", "4c", 0.1827, 0.25, 0.7731], ["Se", "4c", 0.3757, 0.25, 0.572]], "relaxed_in": "r²SCAN+rVV10", "starting_structure": "a measured one from the Crystallography Open Database"}, "ground_state": {"method": "r²SCAN+rVV10", "program": "dft", "energy_above_hull_meV_per_atom": 0, "band_gap_eV": 1.87, "magnetic_order": "antiferromagnetic"}, "run_times": {"this_property": ["HSE06 single point (48 atoms, 4 k-points, spin-polarised): 52 s on 32 vCPUs (AMD EPYC)."]}}